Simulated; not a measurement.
{"formula": "Au2InGaTe4", "space_group": "I-4", "property": "optical response and colour of a metal", "method": {"name": "r²SCAN+rVV10", "program": "dft", "known_error": "In our tests on 21 metals, its reflectance near 633 nm missed the measured one by 4 percentage points in the median, but by 19 to 28 in copper, TiN and AuAl₂, and in an earlier test by 38 in VN."}, "notes": ["The spectrum is that of independent particles, without local fields or spin–orbit coupling. The free electrons' damping isn't calculated, but taken as 0.1 eV. The transitions between bands are smeared by 0.1 eV, and their lifetimes, which would smooth peaks and dips, are left out.", "A reflectance is a flat surface's at normal incidence, and the colour is that of its mirror reflection in daylight. They and ε are means over polarisations. The film is free-standing and has that mean ε, and the sunlight is AM1.5G. The sphere is far smaller than the wavelength, and a value for a range is a mean over photon energy. The dip is the lowest clear local minimum from 390 to 750 nm, and its place is only rough.", "r²SCAN+rVV10 puts the filled d bands of Au too high, so any transitions from them begin too low, in a true metal by some tenths of an eV."], "caution": "Some of these results are doubtful; see the notes after them.", "values": {"unscreened_plasma_energy_of_free_electrons_eV": null, "polarisation_of_plasmon_and_onset": "none, as they are those of the mean ε", "lowest_plasmon_eV": null, "interband_onset_eV": null, "reflectance_percent": {"450 nm": 33, "550 nm": 32, "633 nm": 36, "650 nm": 38}, "permittivity_at_633_nm": {"ε1": 6.6, "ε2": 10}, "dip_in_reflectance": {"wavelength_nm": 510, "reflectance_percent": 30}, "interband_ε2": {"0.5 eV": 3.7, "0.75 eV": 3.9, "1 eV": 4.7, "1.25 eV": 7.1, "1.5 eV": 13, "2 eV": 9.7, "3 eV": 9.5, "5 eV": 8.5}, "colour_CIELAB": {"L*": 64, "a*": 6, "b*": -1, "C*": 6}, "sunlight_absorbed_by_an_opaque_piece_percent": 63, "daylight_through_a_10_nm_film_percent": 46, "width_of_hyperbolic_range_eV": 0.0, "absorption_of_a_small_sphere_in_water_um2_per_um3": {"400 to 700 nm": 11, "700 to 1350 nm": 3.2}, "mean_interband_ε2_from_800_to_2500_nm": 6.3}, "structure": {"cell": {"a": 6.31, "c": 12.518}, "sites": [["Au", "2a", 0, 0, 0], ["Au", "2c", 0, 0.5, 0.25], ["In", "2b", 0, 0, 0.5], ["Ga", "2d", 0, 0.5, 0.75], ["Te", "8g", 0.2377, 0.2486, 0.8697]], "relaxed_in": "r²SCAN+rVV10", "starting_structure": "a calculated one from the Open Quantum Materials Database"}, "ground_state": {"method": "r²SCAN+rVV10", "program": "dft", "energy_above_hull_meV_per_atom": 41, "magnetic_order": "none"}, "notes_on_the_results": {"notes": ["In this method it is a semimetal, whose few free carriers depend on how the Fermi level is smeared. Their plasma energy comes out about 0.1 eV (0.1 across c and 0.2 along c), which is too rough to count as a value, and the plasmon gets none either.", "Up to 8 eV, the mean ε₂ of the transitions between bands has local peaks of 14 at 1.6 eV, 11 at 3.3 eV and 13 at 4.0 eV. It is already over 1 at 0.3 eV, the lowest energy that is looked at, so no onset is given.", "At 633 nm, depending on the polarisation, it reflects 37% across c and 35% along c, a contrast of 2 points.", "Between 0.5 and 5 eV, a small sphere of it in water absorbs with its most prominent peak at 2.28 eV, where its cross-section for each volume is 12 μm² per μm³ and ε is 6.4 + 8.3i for the polarisation that absorbs most. By 5 eV that cross-section has risen further, to 52. The sphere's plasmon needs ε₁ near −3.5 and a small ε₂.", "From 4.83 eV to 5.45 eV, ε₁ is negative for one polarisation and positive for another. But to count as hyperbolic it has to be larger in size than ε₂ in both, and no such range is 0.05 eV wide. Within that stretch it comes nearest at 5.00 eV, where ε is −1.3 + 9.0i across c and 2.7 + 7.7i along c.", "The remaining notes are on the crystal's structure and ground state.", "The ground state's bands, in r²SCAN+rVV10, touch or overlap only slightly, and that functional can close a real gap."]}, "run_times": {"this_property": ["r²SCAN+rVV10 single point with independent-particle optics (8 atoms, 245 k-points, 68 empty bands): 84 min on 4 vCPUs (AMD EPYC)."]}}